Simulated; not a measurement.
{"formula": "Ba2VO4", "space_group": "I4/mmm", "property": "electronic permittivity and Born charges", "method": {"name": "HSE06 perturbation theory, with the ions held, on the structure from r²SCAN+U (U = 1 eV on V), in its magnetic order and averaged over that order's domains", "program": "dft", "known_error": "In our tests of HSE06 on 15 magnetic insulators, beside four in which it gave no value or didn't finish, the electronic permittivity was typically 6% from the measured one, and no crystal's mean error was much over 10%, except in two compounds of Eu, whose values were 20 and 51% too high."}, "notes": ["The indices and the reflectance, at normal incidence, hold well below the gap and above the vibrations, and the polarisability is by Clausius and Mossotti's relation. A single permittivity is a mean over directions, and the single index and the reflectance follow from the mean electronic permittivity. The principal indices are listed lowest first, and the birefringence is their spread.", "Tensors have x along a and y in the plane of a and b, and a Born tensor is that of the atom at its site's listed position, with a row for each direction of the field. An element's sites are numbered in the structure's order.", "The remaining notes are on the crystal's structure and ground state.", "r²SCAN+U can choose the wrong magnetic order, or give one to a crystal that really has none.", "A U can give moments to a compound with one d electron that really has none, as it does the metal SrVO₃, and VO₂, whose ions really pair."], "caution": "Some of these results are doubtful; see the notes after them.", "values": {"electronic_permittivity": 4.49, "refractive_index": 2.12, "principal_refractive_indices": [2.108, 2.124, 2.124], "birefringence": 0.017, "reflectance_below_the_gap": 0.129, "electronic_polarisability_Å3_per_formula_unit": 13.6, "electronic_permittivity_tensor": [[4.51, 0, 0], [0, 4.51, 0], [0, 0, 4.44]], "born_charges_e": [{"site": "Ba", "mean": 2.72, "tensor": [[2.7, 0, 0], [0, 2.7, 0], [0, 0, 2.78]]}, {"site": "V", "mean": 5.5, "tensor": [[5.66, 0, 0], [0, 5.66, 0], [0, 0, 5.2]]}, {"site": "O1", "mean": -2.75, "tensor": [[-2.04, 0, 0], [0, -4.73, 0], [0, 0, -1.49]]}, {"site": "O2", "mean": -2.72, "tensor": [[-2.14, 0, 0], [0, -2.14, 0], [0, 0, -3.89]]}]}, "structure": {"cell": {"a": 4.037, "c": 13.047}, "sites": [["Ba", "4e", 0, 0, 0.3596], ["V", "2a", 0, 0, 0], ["O", "4c", 0, 0.5, 0], ["O", "4e", 0, 0, 0.1441]], "relaxed_in": "r²SCAN+U (U = 1 eV on V)", "starting_structure": "a calculated one from the Alexandria database"}, "ground_state": {"method": "r²SCAN+U", "program": "dft", "energy_above_hull_meV_per_atom": 21, "magnetic_order": "antiferromagnetic"}, "notes_on_the_results": {"notes": ["Where the gap without exact exchange is narrow or closed, as it is here, HSE06's electronic permittivity can be far off.", "The structure's stability wasn't tested in HSE06. In r²SCAN+U a vibration at Γ is imaginary, at 49i cm⁻¹.", "The remaining notes are on the crystal's structure and ground state.", "The crystal lies 21 meV per atom above another structure of this formula, one from the Materials Project in space group P2_1/c.", "The lowest calculated mixture of competing phases rests on the fitted energy of V, with which that metal's compounds are usually off by 0.1 eV for each of its atoms, and seldom by over 0.3. Alloys and other metal-rich compounds of V are left out in r²SCAN+U, and one of them might lower the mixture."]}, "run_times": {"this_property": ["HSE06 single point (14 atoms, 36 k-points, spin-polarised): 2.0 min on 16 vCPUs (AMD EPYC).", "HSE06 DFPT permittivity and Born charges with their ground state (14 atoms, 36 k-points, further k-points of its own for the field's response, spin-polarised): 1.9 min on 32 vCPUs (AMD EPYC).", "Together these used 91 vCPU-minutes."]}}